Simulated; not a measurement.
{"material": "amorphous Zn₆₂In₃₈ oxide", "family": "amorphous oxide semiconductors", "design": {"base": "Zn", "second": "In", "second_percent": 38, "third": null, "third_percent": 0, "fourth": null, "fourth_percent": 0}, "nominal_atomic_percent": {"In": 17.35, "O": 54.34, "Zn": 28.31}, "method": "One cell of this glass, which learned potentials quenched from the melt and DFT then relaxed. One cell's values scatter about the glass's. Springs kept the hot anions from pairing. So fast a quench leaves more disorder than a real glass has, and the composition may really crystallise or unmix. VASP then calculated the cells in r²SCAN+rVV10 at one k-point, without spin. A cell counts as relaxed if no force is over 0.15 eV/Å. A learned potential proposes how the ions follow a strain or a field, and directions in which it slides are pinned. That can leave one cell's modulus a fifth too high. The moduli are Voigt's averages, an upper bound. Neighbours are counted within 1.32 times the cation's usual distance to its three nearest anions, and their means are over the cations. The mean bond length averages each kind of bond's median. The formation energy is from the elements' crystals and molecules, whose runs had their own cutoff and k-meshes, with no correction. The electrons' responses are plain r²SCAN's. ε∞ is from our DFT code, by perturbation theory on a 3×3×3 mesh, with the cells as VASP had relaxed them. The ions' part of κ is VASP's, with Born charges from a finite field at one k-point. The spectrum is VASP's, of independent electrons on a 3×3×3 mesh, with the empty bands raised by HSE06's shift. Tauc's line is fitted where α is 30,000 to 200,000 per cm, and no gap is given where it ends well below the cells' lowest transitions. The index is at 633 nm, from our DFT code's ε∞, with that spectrum's dispersion.", "check_against_measurements": {"summary": "Against measurements on dense films and bulk glasses of oxides and oxynitrides, this method's mean error, and its root-mean-square error in a change, were: density 1% low and 5% (45 cases); Young's modulus 18% low and 21% (29 cases); index 1% high and 3% (34 cases); dielectric constant κ 3% low and 37% (76 cases); Tauc gap 13% low and 23% (31 cases, and 1 with no value). Over amorphous materials of all sorts, they were 1% high and 2% for 50 bond lengths, and 1% high and 13% for 53 coordination numbers. No formation energy or thermal conductivity was compared. Those cases had ε∞ from VASP's finite field at one k-point, so the index and κ with our DFT code's ε∞ haven't been compared with measurements.", "properties": {"density": {"bar": "met", "least_change_taken_as_resolved": "12%"}, "Young's modulus": {"bar": "missed, with an error in a change of 21% (23% among films), against a bar of 11% and 64% for predicting no change", "least_change_taken_as_resolved": "26%"}, "refractive index": {"bar": "missed, with an error in a change of 4.1% among films, against a bar of 3.5% and 19% for predicting no change", "least_change_taken_as_resolved": "7%"}, "dielectric constant κ": {"bar": "missed, with an error in a change of 37% (45% among films), against a bar of 15% and 90% for predicting no change", "least_change_taken_as_resolved": "57%"}, "mean bond length": {"bar": "missed, with an error in a change of 2.7% among films, against a bar of 2% and 22% for predicting no change", "least_change_taken_as_resolved": "4%"}, "mean coordination number": {"bar": "missed, with an error in a change of 13% (15% among films), against a bar of 10% and 69% for predicting no change", "least_change_taken_as_resolved": "17%"}}}, "atoms_in_the_cell": {"In": 18, "O": 56, "Zn": 29}, "density_g_per_cm3": 6.151, "youngs_modulus_gpa": 105.439, "mean_coordination": 4.638, "mean_bond_length_angstrom": 2.064, "formation_energy_ev_per_atom": -1.63, "static_dielectric_constant": 12.656, "refractive_index": 2.213, "bulk_modulus_gpa": 115.486, "shear_modulus_gpa": 39.114, "electronic_dielectric_constant": 4.5, "hse06_gap_between_levels_at_gamma_ev": 2.198, "failures": [], "structure_from_the_learned_potential": {"cubic_cell_side_angstrom": 10.979, "positions_angstrom": {"In": [[5.631, 3.827, 10.699], [1.775, 10.513, 3.418], [6.442, 7.895, 6.534], [4.573, 2.745, 5.804], [10.338, 3.564, 9.543], [3.795, 5.277, 7.665], [2.988, 5.181, 4.485], [4.802, 9.416, 8.837], [10.832, 5.346, 3.44], [7.766, 0.819, 8.28], [9.633, 8.802, 8.515], [5.279, 9.456, 3.287], [8.553, 10.064, 3.322], [1.734, 8.029, 9.164], [8.492, 4.515, 1.154], [9.926, 2.223, 3.529], [7.499, 9.308, 0.376], [4.231, 0.783, 1.106]], "O": [[6.131, 2.995, 4.362], [0.779, 1.342, 2.923], [0.263, 7.827, 7.592], [3.16, 9.023, 10.33], [9.477, 6.361, 2.185], [1.564, 1.312, 8.661], [10.255, 1.743, 10.756], [6.445, 9.896, 7.541], [8.163, 4.556, 6.141], [4.051, 7.853, 2.282], [2.91, 9.361, 7.742], [9.621, 10.781, 7.823], [10.668, 6.508, 5.264], [8.349, 1.183, 2.666], [7.316, 6.838, 4.893], [6.656, 5.096, 9.267], [6.819, 5.629, 1.644], [1.074, 9.094, 2.155], [4.148, 3.368, 9.177], [4.91, 8.803, 5.316], [5.415, 4.581, 6.587], [5.948, 8.283, 10.328], [4.044, 0.846, 6.538], [6.708, 10.685, 4.459], [7.464, 2.953, 0.289], [4.273, 5.617, 0.089], [1.222, 3.769, 10.727], [0.048, 3.654, 4.716], [4.605, 2.793, 1.194], [4.897, 5.306, 3.659], [6.315, 2.024, 7.403], [2.269, 1.125, 0.414], [9.018, 1.712, 5.383], [1.791, 5.836, 2.925], [2.222, 6.003, 8.789], [8.851, 2.693, 8.271], [9.251, 10.045, 1.336], [4.934, 7.27, 7.915], [4.399, 0.349, 9.738], [3.288, 3.101, 4.029], [7.788, 0.045, 10.164], [5.616, 10.247, 1.254], [1.166, 7.03, 0.164], [9.462, 5.264, 10.373], [1.799, 9.435, 5.205], [7.19, 8.642, 2.516], [8.268, 7.373, 7.602], [1.011, 1.172, 5.915], [2.609, 6.426, 6.086], [10.196, 3.678, 2.055], [0.388, 9.724, 9.834], [8.93, 7.933, 10.309], [2.811, 3.729, 6.54], [3.749, 10.974, 3.075], [0.11, 4.156, 7.615], [9.913, 9.745, 4.824]], "Zn": [[0.174, 8.374, 5.454], [8.919, 6.314, 6.016], [7.088, 3.875, 7.675], [2.378, 10.814, 9.893], [10.211, 0.276, 5.985], [4.926, 3.424, 2.906], [7.682, 6.848, 2.94], [8.446, 1.251, 0.601], [10.255, 6.83, 0.41], [7.287, 1.541, 4.381], [10.959, 9.582, 0.725], [5.496, 10.674, 5.989], [2.079, 7.488, 1.933], [2.272, 5.405, 10.702], [1.6, 2.397, 4.469], [0.715, 2.263, 1.079], [6.502, 4.966, 4.963], [4.95, 6.139, 1.907], [3.187, 8.27, 6.054], [2.561, 2.576, 9.984], [10.771, 0.597, 9.28], [8.157, 6.322, 9.324], [4.494, 8.703, 0.642], [2.279, 10.888, 6.695], [5.384, 6.551, 9.713], [4.691, 1.63, 8.39], [9.639, 3.338, 6.425], [0.835, 5.913, 7.04], [1.378, 2.678, 7.239]]}}, "structure_relaxed_by_dft": {"cubic_cell_side_angstrom": 10.947, "positions_angstrom": {"In": [[5.612, 3.822, 10.659], [1.771, 10.488, 3.428], [6.43, 7.879, 6.521], [4.569, 2.74, 5.778], [10.302, 3.547, 9.517], [3.787, 5.267, 7.644], [2.969, 5.161, 4.483], [4.791, 9.389, 8.819], [10.802, 5.327, 3.424], [7.738, 0.803, 8.221], [9.598, 8.785, 8.497], [5.271, 9.427, 3.29], [8.524, 10.038, 3.309], [1.726, 7.999, 9.147], [8.465, 4.496, 1.138], [9.881, 2.212, 3.516], [7.486, 9.282, 0.375], [4.219, 0.772, 1.106]], "O": [[6.115, 3.001, 4.333], [0.756, 1.327, 2.914], [0.253, 7.796, 7.578], [3.156, 8.985, 10.316], [9.445, 6.333, 2.181], [1.571, 1.3, 8.623], [10.222, 1.736, 10.718], [6.438, 9.88, 7.527], [8.149, 4.537, 6.097], [4.043, 7.841, 2.302], [2.897, 9.34, 7.739], [9.597, 10.748, 7.781], [10.656, 6.473, 5.244], [8.298, 1.186, 2.65], [7.301, 6.833, 4.881], [6.626, 5.087, 9.231], [6.791, 5.593, 1.642], [1.073, 9.073, 2.165], [4.13, 3.369, 9.134], [4.899, 8.776, 5.311], [5.401, 4.581, 6.563], [5.942, 8.261, 10.302], [4.008, 0.854, 6.52], [6.693, 10.637, 4.459], [7.439, 2.944, 0.254], [4.251, 5.597, 0.096], [1.214, 3.744, 10.698], [0.045, 3.638, 4.704], [4.591, 2.78, 1.17], [4.874, 5.303, 3.663], [6.286, 2.017, 7.352], [2.262, 1.108, 0.421], [8.98, 1.69, 5.366], [1.79, 5.808, 2.91], [2.224, 5.984, 8.773], [8.815, 2.679, 8.243], [9.233, 10.031, 1.336], [4.913, 7.26, 7.892], [4.396, 0.351, 9.723], [3.286, 3.084, 4.002], [7.783, 0.028, 10.108], [5.621, 10.231, 1.256], [1.164, 7.013, 0.167], [9.44, 5.249, 10.333], [1.791, 9.416, 5.21], [7.166, 8.611, 2.504], [8.247, 7.357, 7.576], [0.997, 1.173, 5.887], [2.597, 6.415, 6.074], [10.16, 3.664, 2.048], [0.396, 9.698, 9.795], [8.901, 7.913, 10.287], [2.8, 3.733, 6.5], [3.745, 10.942, 3.079], [0.109, 4.141, 7.603], [9.875, 9.681, 4.805]], "Zn": [[0.188, 8.334, 5.448], [8.906, 6.297, 5.997], [7.076, 3.867, 7.643], [2.363, 10.768, 9.869], [10.185, 0.255, 5.946], [4.906, 3.43, 2.875], [7.666, 6.827, 2.936], [8.415, 1.242, 0.591], [10.225, 6.815, 0.409], [7.246, 1.533, 4.38], [10.944, 9.58, 0.726], [5.461, 10.651, 5.981], [2.08, 7.47, 1.93], [2.259, 5.378, 10.683], [1.602, 2.392, 4.443], [0.714, 2.243, 1.081], [6.482, 4.968, 4.938], [4.93, 6.127, 1.909], [3.179, 8.251, 6.051], [2.563, 2.556, 9.962], [10.734, 0.6, 9.236], [8.13, 6.308, 9.294], [4.492, 8.678, 0.656], [2.25, 10.866, 6.707], [5.354, 6.541, 9.692], [4.671, 1.622, 8.362], [9.619, 3.315, 6.402], [0.828, 5.891, 7.024], [1.376, 2.673, 7.206]]}}, "run_times": ["melt and quench on the learned potential PET-MAD-S 1.6, 6 runs (96 to 103 atoms): 2,367 to 6,053 s each on 16 vCPUs (AMD EPYC, Intel Xeon).", "r²SCAN response to a field in our DFT code, 4 runs (103 atoms): 31 to 37 s each on one H100."]}